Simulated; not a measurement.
{"formula": "SrAg9Zn3", "space_group": "C2/m", "property": "orbital make-up of the electronic states", "method": {"name": "r²SCAN, with Löwdin's projections of the states", "program": "our DFT code", "known_error": "In our tests on 61 crystals, our DFT code and VASP agreed within 0.05 eV on a centre and 1 point on a share nine times in ten, but another choice of orbitals often changes a share by 10 to 60% of itself, and typically moves a centre by 0.1 eV, or by 0.3 for an early metal's d and 0.7 for a metal's p."}, "notes": ["Our DFT code projects the states on free atoms' orbitals, made orthogonal by Löwdin's method, and our own script averages over energy, so counts and shares are approximate.", "A shell's centre is the mean energy of the middle 80% of its filled states, over all its element's atoms, and its marks are the means around their 10% and 90% points. Its count includes its share of the bonds, so a formally empty shell has one too.", "In our tests against measurement (in arXiv:1505.05245 and arXiv:2007.11150), r²SCAN put the d states of Zn and Cd 1.6 to 3.2 eV too high.", "Energies are from the Fermi level, and states are counted down to −12 eV, or −17 for Zn 3d. A shell may have gaps between its marks, so its centre is a mean and needn't be a level. Weight in a distant band can pull a mark far out, and the centre too.", "Densities of states are of both spins, and are converged to about 5%, except beside narrow peaks and in dips. Those at the Fermi level are averaged over about 0.1 eV, so beside a steep edge they take in its tail.", "The empty d shell of Sr is projected on for the shares, and not for the counts.", "The d shell of Sr is wide enough to take in part of the neighbours' states, so its weight at the Fermi level can be too high."], "caution": "Some of these results are doubtful; see the notes after them.", "values": {"filled_shells": {"Ag 4d": {"electrons_per_atom": 9.9, "centre_eV": -4.99, "lower_mark_eV": -6.2, "upper_mark_eV": -3.9}, "Zn 3d": {"electrons_per_atom": 10.0, "centre_eV": -7.67, "lower_mark_eV": -8.0, "upper_mark_eV": -6.9}}, "states_at_the_fermi_level_per_eV_per_atom": 0.31, "mean_states_per_eV_per_atom_in_ranges_from_the_fermi_level": {"−1.5 to 0 eV": 0.28, "−0.3 to 0 eV": 0.31, "0 to 0.3 eV": 0.32, "0 to 1.5 eV": 0.32}, "shares_at_the_fermi_level_percent": {"Sr 4d": 15, "Ag 4d": 9, "the rest": 76}, "states_at_the_fermi_level_per_eV_per_atom_of_its_element": {"Sr 4d": 0.61, "Ag 4d": 0.039, "Zn 3d": 0.006}}, "structure": {"cell": {"a": 5.267, "b": 13.549, "c": 7.034, "beta": 109.4}, "sites": [["Sr", "2a", 0, 0, 0], ["Ag", "2c", 0, 0, 0.5], ["Ag", "8j", 0.0946, 0.3874, 0.2207], ["Ag", "8j", 0.1552, 0.1792, 0.3471], ["Zn", "2d", 0, 0.5, 0.5], ["Zn", "4e", 0.25, 0.25, 0]], "relaxed_in": "r²SCAN", "starting_structure": "a calculated one from the Alexandria database"}, "ground_state": {"method": "r²SCAN", "program": "our DFT code", "energy_above_hull_meV_per_atom": 0, "magnetic_order": "none"}, "notes_on_the_results": {"notes": ["Within 1.5 eV of the Fermi level the density of states, per eV and atom and averaged over about 0.1 eV, is highest (0.36) at the upper end of that range. Within 1.5 eV of the Fermi level it is lowest (0.25) at −0.70 eV.", "The rest of the states lies in shells that aren't named, such as most elements' outer s, or in no orbital, as between the atoms. At the Fermi level it is so large that the named shells are a poor description. Most metals' empty p shells aren't projected on, so their neighbours' counts and shares take in part of that weight."]}, "run_times": {"this_property": ["Our DFT code, r²SCAN single point with density of states, 2 runs (13 atoms, 384 k-points, 1,960-point k-mesh for the density of states): 89 s to 1.8 min each on 16 vCPUs (AMD EPYC).", "Of these, the runs added for the analysis of the shells (methods run: r²SCAN) used 28 vCPU-minutes.", "Of these, the runs added for the analysis of the Fermi level (methods run: r²SCAN) used 24 vCPU-minutes.", "A calculation may also rest on runs that weren't added for it."]}}